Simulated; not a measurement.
{"series": "Responses to fields and strains: ZrO2 with 2n Y on cation sites and n anion vacancies, in a cell of 32 formula units, as a (111) film at +2% strain", "what_changes": "the number n", "about": "These values are gathered from the members' own records, and the series may have further members that aren't given here. A pair of members is compared in the methods that have both. The methods disagree on it if two put it in opposite orders, each by more than any stated margin, and it's otherwise too close to tell if one is within that margin. Signs are counted likewise. A percentage is null where the mean size is within the margin. Agreement between methods doesn't show that they're right.", "quantities": [{"quantity": "the polar phase's static permittivity normal to the film", "methods_and_checks": ["DFT, for one domain at 0 K, from structures that the learned potential PET-MAD proposed. Each functional has its own relaxations. Against measurements, the static permittivity of stress-free cells in r²SCAN+rVV10 had errors of −31 to +145% (8 values) in HfO2 and its alloys and −11 to +27% (6 values) in ZrO2 and its alloys."], "members": [{"member": "n = 0 (Zr32O64)", "r²SCAN+rVV10": 26.5, "r²SCAN": 27.6, "PBEsol": 27.9, "LDA": 25.9}, {"member": "n = 1 (Zr30Y2O63)", "r²SCAN+rVV10": 28.1, "r²SCAN": 29.3, "PBEsol": 29.7, "LDA": 27.8}, {"member": "n = 2 (Zr28Y4O62)", "note": "In every method the polar cell lies 25 to 28% of the way from the pure phase to the tetragonal phase, so its piezoelectric constants can be far from an undistorted one's. Of two searches for the stress-free polar phase, before any neutral vacancy was added, the less distorted cell was kept, which lay 15% of the way to another phase or variant. The other, at 28%, was 20 meV per formula unit lower in r²SCAN+rVV10. The polar phase's ions don't respond linearly to fields of ±1 MV/cm in r²SCAN+rVV10, so its linear values may hold only for much smaller ones.", "r²SCAN+rVV10": 35.2, "r²SCAN": 32.2, "PBEsol": 31.6}], "agreement": {"margin": 0.3, "all methods": {"on_each_member's_sign": {"agree": 3, "disagree": 0}, "on_each_pair's_order": {"agree": 3, "disagree": 0}}, "r²SCAN against r²SCAN+rVV10": {"on_each_member's_sign": {"agree": 3, "disagree": 0}, "on_each_pair's_order": {"agree": 3, "disagree": 0}, "mean_difference": -0.233, "mean_absolute_difference_as_percent_of_the_mean_size": 5.9, "mean_absolute_difference_in_changes_between_members_as_percent_of_their_mean_size": 48.3}, "PBEsol against r²SCAN+rVV10": {"on_each_member's_sign": {"agree": 3, "disagree": 0}, "on_each_pair's_order": {"agree": 3, "disagree": 0}, "mean_difference": -0.2, "mean_absolute_difference_as_percent_of_the_mean_size": 7.3, "mean_absolute_difference_in_changes_between_members_as_percent_of_their_mean_size": 59.8}, "LDA against r²SCAN+rVV10": {"on_each_member's_sign": {"agree": 2, "disagree": 0}, "on_each_pair's_order": {"agree": 1, "disagree": 0}, "mean_difference": -0.45, "mean_absolute_difference_as_percent_of_the_mean_size": 1.6, "mean_absolute_difference_in_changes_between_members_as_percent_of_their_mean_size": 18.8}}}, {"quantity": "the polar phase's e33, in C/m²", "methods_and_checks": ["DFT, for one domain at 0 K, from structures that the learned potential PET-MAD proposed. Each functional has its own relaxations. Signs are for an axis along the polarisation, as counted from the fluorite structure. This quantity wasn't checked against measurements in HfO2 or ZrO2."], "members": [{"member": "n = 0 (Zr32O64)", "r²SCAN+rVV10": -1.62, "r²SCAN": -1.57, "PBEsol": -1.53, "LDA": -1.61}, {"member": "n = 1 (Zr30Y2O63)", "r²SCAN+rVV10": -1.44, "r²SCAN": -1.43, "PBEsol": -1.32, "LDA": -1.34}, {"member": "n = 2 (Zr28Y4O62)", "note": "In every method the polar cell lies 25 to 28% of the way from the pure phase to the tetragonal phase, so its piezoelectric constants can be far from an undistorted one's. Of two searches for the stress-free polar phase, before any neutral vacancy was added, the less distorted cell was kept, which lay 15% of the way to another phase or variant. The other, at 28%, was 20 meV per formula unit lower in r²SCAN+rVV10. The polar phase's ions don't respond linearly to fields of ±1 MV/cm in r²SCAN+rVV10, so its linear values may hold only for much smaller ones.", "r²SCAN": -0.65, "PBEsol": -0.56}]}, {"quantity": "the polar phase's d33 with its plane clamped, in pm/V", "methods_and_checks": ["DFT, for one domain at 0 K, from structures that the learned potential PET-MAD proposed. Each functional has its own relaxations. Signs are for an axis along the polarisation, as counted from the fluorite structure. This quantity wasn't checked against measurements in HfO2 or ZrO2."], "members": [{"member": "n = 0 (Zr32O64)", "r²SCAN+rVV10": -1.13, "r²SCAN": -1.21, "PBEsol": -0.85, "LDA": -0.52}, {"member": "n = 1 (Zr30Y2O63)", "r²SCAN+rVV10": 0.95, "r²SCAN": 1.05, "PBEsol": 1.57, "LDA": 1.78}, {"member": "n = 2 (Zr28Y4O62)", "note": "In every method the polar cell lies 25 to 28% of the way from the pure phase to the tetragonal phase, so its piezoelectric constants can be far from an undistorted one's. Of two searches for the stress-free polar phase, before any neutral vacancy was added, the less distorted cell was kept, which lay 15% of the way to another phase or variant. The other, at 28%, was 20 meV per formula unit lower in r²SCAN+rVV10. The polar phase's ions don't respond linearly to fields of ±1 MV/cm in r²SCAN+rVV10, so its linear values may hold only for much smaller ones.", "r²SCAN": 7.46, "PBEsol": 6.8}]}, {"quantity": "the tetragonal phase's static permittivity normal to the film, with its fourfold axis at about 55° to the film's normal", "methods_and_checks": ["DFT, for one domain at 0 K, from structures that the learned potential PET-MAD proposed. Each functional has its own relaxations. Against measurements, the static permittivity of stress-free cells in r²SCAN+rVV10 had errors of −31 to +145% (8 values) in HfO2 and its alloys and −11 to +27% (6 values) in ZrO2 and its alloys."], "members": [{"member": "n = 0 (Zr32O64)", "r²SCAN+rVV10": 32.8, "r²SCAN": 33.8, "PBEsol": 34.2, "LDA": 31.1}, {"member": "n = 1 (Zr30Y2O63)", "note": "In r²SCAN+rVV10, r²SCAN and PBEsol the tetragonal cell has distorted with the cell's own period, and only 34 to 57% of the Hf and Zr that could have eight bonds keep them. That can halve its permittivity. The other methods are in a less distorted form.", "r²SCAN+rVV10": 27.4, "r²SCAN": 41.3, "PBEsol": 29.0, "LDA": 27.0}, {"member": "n = 2 (Zr28Y4O62)", "note": "In every method the tetragonal cell has distorted with the cell's own period, and only 38 to 62% of the Hf and Zr that could have eight bonds keep them. That can halve its permittivity. The tetragonal phase's ions don't respond linearly to fields of ±1 MV/cm in r²SCAN+rVV10, so its linear values may hold only for much smaller ones.", "r²SCAN+rVV10": 26.3, "r²SCAN": 30.0, "PBEsol": 28.6, "LDA": 25.2}], "agreement": {"margin": 0.3, "all methods": {"on_each_member's_sign": {"agree": 3, "disagree": 0}, "on_each_pair's_order": {"agree": 2, "disagree": 1}}, "r²SCAN against r²SCAN+rVV10": {"on_each_member's_sign": {"agree": 3, "disagree": 0}, "on_each_pair's_order": {"agree": 2, "disagree": 1}, "mean_difference": 6.2, "mean_absolute_difference_as_percent_of_the_mean_size": 21.5, "mean_absolute_difference_in_changes_between_members_as_percent_of_their_mean_size": 198.5}, "PBEsol against r²SCAN+rVV10": {"on_each_member's_sign": {"agree": 3, "disagree": 0}, "on_each_pair's_order": {"agree": 3, "disagree": 0}, "mean_difference": 1.77, "mean_absolute_difference_as_percent_of_the_mean_size": 6.1, "mean_absolute_difference_in_changes_between_members_as_percent_of_their_mean_size": 13.8}, "LDA against r²SCAN+rVV10": {"on_each_member's_sign": {"agree": 3, "disagree": 0}, "on_each_pair's_order": {"agree": 3, "disagree": 0}, "mean_difference": -1.07, "mean_absolute_difference_as_percent_of_the_mean_size": 3.7, "mean_absolute_difference_in_changes_between_members_as_percent_of_their_mean_size": 20.0}}}, {"quantity": "the monoclinic phase's static permittivity normal to the film, with its long axis (when stress-free) at about 55° to the film's normal, its twofold axis at about 55° to the film's normal and the normal within its obtuse angle", "methods_and_checks": ["DFT, for one domain at 0 K, from structures that the learned potential PET-MAD proposed. Each functional has its own relaxations. Against measurements, the static permittivity of stress-free cells in r²SCAN+rVV10 had errors of −31 to +145% (8 values) in HfO2 and its alloys and −11 to +27% (6 values) in ZrO2 and its alloys."], "members": [{"member": "n = 0 (Zr32O64)", "r²SCAN+rVV10": 22.0, "r²SCAN": 22.4, "PBEsol": 22.8, "LDA": 21.4}, {"member": "n = 1 (Zr30Y2O63)", "r²SCAN+rVV10": 21.3, "r²SCAN": 21.7, "PBEsol": 22.1, "LDA": 20.7}, {"member": "n = 2 (Zr28Y4O62)", "r²SCAN+rVV10": 20.9, "r²SCAN": 21.3, "PBEsol": 21.6, "LDA": 20.3}], "agreement": {"margin": 0.2, "all methods": {"on_each_member's_sign": {"agree": 3, "disagree": 0}, "on_each_pair's_order": {"agree": 3, "disagree": 0}}, "r²SCAN against r²SCAN+rVV10": {"on_each_member's_sign": {"agree": 3, "disagree": 0}, "on_each_pair's_order": {"agree": 3, "disagree": 0}, "mean_difference": 0.4, "mean_absolute_difference_as_percent_of_the_mean_size": 1.9, "mean_absolute_difference_in_changes_between_members_as_percent_of_their_mean_size": 0.0}, "PBEsol against r²SCAN+rVV10": {"on_each_member's_sign": {"agree": 3, "disagree": 0}, "on_each_pair's_order": {"agree": 3, "disagree": 0}, "mean_difference": 0.767, "mean_absolute_difference_as_percent_of_the_mean_size": 3.6, "mean_absolute_difference_in_changes_between_members_as_percent_of_their_mean_size": 9.1}, "LDA against r²SCAN+rVV10": {"on_each_member's_sign": {"agree": 3, "disagree": 0}, "on_each_pair's_order": {"agree": 3, "disagree": 0}, "mean_difference": -0.6, "mean_absolute_difference_as_percent_of_the_mean_size": 2.8, "mean_absolute_difference_in_changes_between_members_as_percent_of_their_mean_size": 0.0}}}]}